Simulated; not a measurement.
{"formula": "Sr3CaSe4", "space_group": "P4/mmm", "property": "Seebeck coefficient against doping and temperature", "of": {"carriers": "holes"}, "method": {"name": "Boltzmann equation at a constant relaxation time, on r²SCAN's bands with spin–orbit coupling and without rVV10", "program": "The DFT code and BoltzTraP2 26.3.1", "known_error": "In our only tests with gaps over 1 eV in r²SCAN, on three oxides and TiCoSb, whose gaps reach 2.2 eV, it fell short of all 14 measured coefficients, typically by a third. Our checks add no k-points between the lines that a note describes, so a value can occasionally be off by several times what they show, above all where many bands cross near an edge, as in a supercell."}, "notes": ["Each mass is that of one parabolic band with as many holes and the same conductivity or Seebeck coefficient.", "The values without an axis are for grains of all orientations side by side.", "While one sign of carrier conducts, the coefficient depends on how the relaxation time changes with energy, and not on its length. The second set of values has scattering in proportion to the density of states, which in doped crystals missed measurements by more, nearly always falling short, and sometimes had the wrong sign.", "Doping only moves the Fermi level in the static crystal's bands, which is crude at 10²¹ per cm³. Phonon drag and polarons are left out, and whether the crystal can be so doped or so heated isn't calculated.", "The remaining notes are on the crystal's structure and ground state.", "The gap in r²SCAN+rVV10 is typically 20 to 30% too narrow, by our tests."], "caution": "Some of these results are doubtful; see the notes after them.", "values": {"net_doping_per_cm3": [1e+18, 1e+19, 1e+20, 1e+21], "seebeck_coefficient_microvolt_per_K": {"300 K": [501, 305, 130, 36], "600 K": [594, 396, 207, 75], "900 K": [655, 457, 265, 115]}, "seebeck_coefficient_with_scattering_by_density_of_states_microvolt_per_K": {"300 K": [447, 253, 87, 4], "600 K": [536, 338, 152, 19], "900 K": [588, 390, 197, 41]}, "seebeck_coefficient_by_axis_microvolt_per_K": {"a": {"300 K": [501, 305, 131, 38], "600 K": [596, 399, 210, 79], "900 K": [659, 461, 269, 118]}, "c": {"300 K": [501, 305, 126, 30], "600 K": [588, 391, 201, 66], "900 K": [646, 448, 255, 105]}}, "conductivity_over_relaxation_time_1e18_per_ohm_m_s": {"300 K": [0.038, 0.38, 3.6, 25], "600 K": [0.034, 0.34, 3.2, 24], "900 K": [0.03, 0.3, 2.9, 22]}, "conductivity_over_relaxation_time_by_axis_1e18_per_ohm_m_s": {"a": {"300 K": [0.039, 0.39, 3.7, 27], "600 K": [0.035, 0.35, 3.3, 26], "900 K": [0.031, 0.31, 3.0, 24]}, "c": {"300 K": [0.037, 0.37, 3.4, 21], "600 K": [0.032, 0.32, 3.0, 20], "900 K": [0.027, 0.27, 2.6, 19]}}, "fermi_level_below_the_valence_band_top_eV": {"300 K": [-0.08, -0.02, 0.06, 0.28], "600 K": [-0.23, -0.11, 0.03, 0.26], "900 K": [-0.4, -0.22, -0.03, 0.24]}, "conductivity_mass_in_electron_masses": {"300 K": [0.73, 0.74, 0.78, 1.1], "600 K": [0.83, 0.84, 0.87, 1.2], "900 K": [0.95, 0.95, 0.99, 1.3]}, "seebeck_mass_in_electron_masses": {"300 K": [1.1, 1.1, 1.1, 1.2], "600 K": [1.1, 1.1, 1.1, 1.3], "900 K": [1.2, 1.2, 1.2, 1.4]}, "highest_power_factor_over_relaxation_time_1e10_W_per_m_K2_s": {"300 K": 6.1, "600 K": 15, "900 K": 30}, "doping_at_that_power_factor_per_cm3": {"300 K": 9e+19, "600 K": 2e+20, "900 K": 1e+21}, "seebeck_coefficient_at_that_power_factor_microvolt_per_K": {"300 K": 140, "600 K": 145, "900 K": 115}, "gap_of_these_bands_eV": 2.46}, "structure": {"cell": {"a": 4.364, "c": 12.317}, "sites": [["Sr", "1a", 0, 0, 0], ["Sr", "2h", 0.5, 0.5, 0.2532], ["Ca", "1b", 0, 0, 0.5], ["Se", "1c", 0.5, 0.5, 0], ["Se", "1d", 0.5, 0.5, 0.5], ["Se", "2g", 0, 0, 0.2561]], "relaxed_in": "r²SCAN+rVV10", "starting_structure": "a calculated one from the Open Quantum Materials Database"}, "ground_state": {"method": "r²SCAN+rVV10", "program": "dft", "energy_above_hull_meV_per_atom": 16, "magnetic_order": "none"}, "notes_on_the_results": {"notes": ["The bands have a gap of 2.46 eV, against a gap of 2.59 eV without spin–orbit coupling.", "The sums count the calculated bands' states within 1.2 eV of the band edges, with BoltzTraP2's limit on the Fermi function's argument (fd._FD_XMAX) set to 60. For the second set, our script finds the mean squared velocity at each energy in bins of 0.005 meV, on up to eight randomly shifted k-meshes.", "BoltzTraP2 interpolated the bands from 328 k-points that symmetry leaves distinct, and misses further points near the edges by about 1 meV. The crystal's lattice planes lie up to 12.3 Å apart, so each k-point near a band edge was put on a line of 12 across the zone, at right angles to those planes. As a check, the sums were repeated with lines of half as many, and with a Fourier series that is smoother from one line to the next, each time with other random shifts. That changes the given tables of Seebeck coefficients and conductivities by 3% or less, with a coefficient's size taken as at least 86 μV/K and at most 500.", "The highest power factor is sought among the dopings of 10¹⁷ to 10²¹ per cm³ that give the coefficient the carriers' own sign, and leave the Fermi level within 0.5 eV of the gap. At 900 K it is still rising at one of those limits."]}, "run_times": {"this_property": ["r²SCAN single point, 2 runs (8 atoms): 5 s (36 k-points) and 11 s (243 k-points) on 4 vCPUs (AMD EPYC).", "r²SCAN single point with band energies, 3 runs (8 atoms, 36 k-points): from 6 s (bands at 5 k-points) to 12 s (bands at 40 k-points) on 4 vCPUs (AMD EPYC), summing to 26 s.", "r²SCAN+SOC single point with band energies, 3 runs (8 atoms, 36 k-points): from 18 s (bands at 30 k-points) to 36 s (bands at 84 k-points) on 16 vCPUs (Intel Xeon), summing to 85 s.", "r²SCAN+SOC single point with band energies (8 atoms, 36 k-points, bands at 176 k-points): 5.5 min on 4 vCPUs (Intel Xeon).", "BoltzTraP2, band interpolation and Boltzmann transport, 3 runs (8 atoms, 14 bands): from 12 s to 17 s (both of those: 328 irreducible k-points) on 4 vCPUs (AMD EPYC), summing to 45 s.", "Together these used 50 vCPU-minutes."]}}